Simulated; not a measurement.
{"formula": "ZrZnSi", "space_group": "Pnma", "property": "relaxed structure and formation energy", "method": {"name": "r²SCAN", "program": "dft", "known_error": "On alloys and other crystals with few anions or none in our tests, it missed measured formation enthalpies by 0.05 eV per atom and volumes by 1.5% on average. Its competing phases and elements may have used any of our builds. Put on one zero, their energies agreed within 0.13 meV per atom in nine of ten, but about one magnetic run in fifty ended in another state."}, "notes": ["A learned potential took the relaxation's first steps, and DFT finished it. No distortion of lower symmetry was looked for, except any that an order of spins or orbitals brings, so the crystal may be unstable against one.", "The hull is built from a list of measured and predicted phases of these elements, in the same method. Most of those were relaxed by a learned potential and then loosely by DFT, which in a few left the potential's cell as it was.", "In our tests the cohesive energies of 22 transition metals missed by 0.4 eV per atom on average, and a compound carries its elements' errors in proportion.", "The states at the Fermi level are averaged over about 0.1 eV.", "The formation energy is relative to ω-Zr (lower in r²SCAN than its usual form), hcp Zn and diamond Si."], "structure": {"cell": {"a": 6.531, "b": 3.894, "c": 7.687}, "sites": [["Zr", "4c", 0.0108, 0.25, 0.1769], ["Zn", "4c", 0.1726, 0.25, 0.5803], ["Si", "4c", 0.2824, 0.25, 0.8909]], "relaxed_in": "r²SCAN", "before_relaxation": {"source": "a calculated one from the Open Quantum Materials Database", "space_group": "Pnma", "cell": {"a": 6.549, "b": 3.908, "c": 7.732}, "sites": [["Zr", "4c", 0.0111, 0.25, 0.177], ["Zn", "4c", 0.1717, 0.25, 0.5791], ["Si", "4c", 0.2807, 0.25, 0.8898]]}}, "values": {"formation_energy_eV_per_atom": -0.622, "energy_above_hull_meV_per_atom": 32, "cohesive_energy_eV_per_atom": 4.56, "band_gap_eV": 0.0, "states_at_fermi_level_per_eV_per_atom": 0.15, "unenhanced_sommerfeld_coefficient_mJ_per_K2_per_mol_of_atoms": 0.35, "density_g_per_cm3": 6.28, "volume_Å3_per_atom": 16.29, "magnetic_order": "none", "dimensions_of_bonding": 3, "is_polar": false, "nearest_neighbours_Å": {"Zn–Si": 2.45, "Zr–Si": 2.78}, "neighbours": {"Zr": "5 Si (2 at 2.78, 1 at 2.83 and 2 at 2.88 Å), 6 Zn at 2.94 to 3.28 Å and 4 Zr (2 at 3.35 and 2 at 3.45 Å)", "Zn": "4 Si (2 at 2.45, 1 at 2.49 and 1 at 2.56 Å), 6 Zr at 2.94 to 3.28 Å and 2 Zn at 3.22 Å", "Si": "4 Zn (2 at 2.45, 1 at 2.49 and 1 at 2.56 Å) and 5 Zr (2 at 2.78, 1 at 2.83 and 2 at 2.88 Å)"}, "shortest_distances_of_other_pairs_Å": {"Si–Si": 3.83}, "lowest_mixture_of_other_formulas": [{"formula": "ZrSi", "space_group": "Cmcm", "share_of_atoms": 0.556, "formation_energy_eV_per_atom": -0.98, "structure_is_from": "the Materials Project"}, {"formula": "ZrZn12", "space_group": "I4/mmm", "share_of_atoms": 0.361, "formation_energy_eV_per_atom": -0.151, "structure_is_from": "Alexandria"}, {"formula": "ZrSi2", "space_group": "Cmcm", "share_of_atoms": 0.083, "formation_energy_eV_per_atom": -0.658, "structure_is_from": "the Materials Project"}], "energy_above_that_mixture_meV_per_atom": 32}, "notes_on_the_results": {"notes": ["Another structure of this formula, one built by analogy with a form of ZrBeSi, in space group P6_3/mmc, lies 36 meV per atom above the crystal.", "No lower state came from starting with parallel spins.", "It has no gap, as the valence and conduction bands overlap, by at least 0.58 eV."]}, "run_times": {"relaxation_and_ground_state": ["The learned potential PET-MAD, first guess at the structure, which DFT may not use (12 atoms): 12 s on 4 vCPUs (AMD EPYC).", "r²SCAN single point, 4 runs (12 atoms): from 19 s (168 k-points, light settings) to 33 s (168 k-points, spin-polarised, light settings) on 4 vCPUs (Intel Xeon), summing to 1.8 min.", "r²SCAN single point (12 atoms, 480 k-points): 6 s on 16 vCPUs (AMD EPYC).", "r²SCAN relaxation, 2 runs (12 atoms): 15 s (200 k-points, 6 steps) and 20 s (480 k-points, 3 steps) on 16 vCPUs (Intel Xeon).", "r²SCAN single point with band energies, 2 runs (12 atoms, 250 k-points): 15 s (bands at 653 k-points) and 16 s (bands at 204 k-points) on 16 vCPUs.", "r²SCAN single point with band energies, 2 runs (12 atoms, 250 k-points): 19 s (bands at 29 k-points) and 38 s (bands at 32 k-points) on 4 vCPUs (Intel Xeon).", "Together these used 31 vCPU-minutes."]}}